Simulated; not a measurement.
{"formula": "K2SrThSe4", "space_group": "P2/m", "property": "refractive index and optical absorption", "method": {"name": "r²SCAN+rVV10 by independent particles, moved to HSE06's gap, without excitons, local fields, phonons or spin–orbit coupling", "program": "dft", "known_error": "In our tests on 54 crystals with direct gaps over 1.2 eV, it missed the refractive index measured below the gap by 3% on average, while Abbe numbers were about a quarter too high, and absorption near the edge was often only half the measured."}, "notes": ["The onsets share the error of HSE06's gap. In our tests on 150 semiconductors to which it gave 1 to 4 eV, HSE06 missed the measured gap by 0.3 eV on average, and was up to about 1 eV too narrow in ionic ones.", "The remaining notes are on the crystal's structure and ground state.", "The gap in r²SCAN+rVV10 is typically 20 to 30% too narrow, by our tests."], "caution": "Some of these results are doubtful; see the notes after them.", "values": {"refractive_index_at_long_wavelengths": 2.2, "electronic_permittivity": 4.84, "refractive_index_at_589_nm": 2.33, "refractive_index_at_589_nm_by_polarisation": {"at 37° from c": 2.23, "along b": 2.37, "at 19° from a": 2.39}, "birefringence_at_long_wavelengths": 0.119, "birefringence_at_589_nm": 0.153, "abbe_number": 12, "onset_of_direct_absorption_at_1_per_μm_eV": 3.45, "onset_above_band_gap_eV": 0.7, "onset_of_direct_absorption_at_10_per_μm_eV": 3.69, "direct_absorption_at_589_nm_per_μm": 0, "efficiency_of_an_ideal_solar_cell_0.5_μm_thick_by_direct_absorption_percent": 2.2}, "structure": {"cell": {"a": 7.622, "b": 4.398, "c": 7.946, "beta": 108.4}, "sites": [["K", "1a", 0, 0, 0], ["K", "1e", 0.5, 0.5, 0], ["Sr", "1f", 0, 0.5, 0.5], ["Th", "1g", 0.5, 0, 0.5], ["Se", "2m", 0.2583, 0, 0.7158], ["Se", "2n", 0.2768, 0.5, 0.2862]], "relaxed_in": "r²SCAN+rVV10", "starting_structure": "a calculated one from the Alexandria database"}, "ground_state": {"method": "r²SCAN+rVV10", "program": "dft", "energy_above_hull_meV_per_atom": 10, "magnetic_order": "none"}, "notes_on_the_results": {"notes": ["Every transition is moved up by 0.40 eV, which makes the least direct gap 2.75 eV, as in HSE06. That is also its band gap.", "The transition across r²SCAN+rVV10's least direct gap, at Γ, is weak: its Kane energy 2|p|²/m is 0.02 eV, as a mean over polarisations. The first transition at that point whose mean Kane energy is 1 eV or more lies 0.80 eV higher.", "Direct absorption that is under 1 per μm, but can still matter in a thick piece, begins at the least direct gap of 2.75 eV.", "Some polarisation reaches 1 per μm at 3.40 eV, and at 3.65 eV all of them do, a spread of 0.25 eV. The first polarisation lies at 36° from a and the last at 28° from c, 80° apart.", "Up to 10 eV, the mean ε₂, smoothed by 0.1 eV, has peaks of 6.8 at 4.8 eV and 6.1 at 7.3 eV.", "Sunlight (AM1.5G) offers 3.5 mA/cm² above the band gap of 2.75 eV, of which a film 500 nm thick on a mirror, with no reflection at its front, absorbs 1.0. With only the radiative loss of a perfect absorber with that gap, a film's efficiency would be 2.2%.", "Spin–orbit coupling, which is left out, narrows the least direct gap by 0.08 eV, and may move the onsets by as much. The Abbe number would be lower, with the edge so near to blue light."]}, "run_times": {"this_property": ["HSE06 single point with band energies (8 atoms, 48 k-points, bands at 6 k-points): 33 s on 16 vCPUs (Intel Xeon).", "r²SCAN+rVV10 single point with independent-particle optics (8 atoms, 72 k-points, 36-point k-mesh for the optics, 114 bands, k·p interpolation between the k-points): 45 s on 4 vCPUs (Intel Xeon).", "r²SCAN+rVV10 single point with independent-particle optics (8 atoms, 72 k-points, 1 k-point for the optics, 33 empty bands): 16 s on 4 vCPUs (AMD EPYC).", "Together these used 13 vCPU-minutes."]}}